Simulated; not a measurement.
{"material": "amorphous B₅₀Y₃₂Al₁₈ oxynitride with 20% N", "nominal_atomic_percent": {"Al": 7.62, "B": 21.15, "N": 11.54, "O": 46.15, "Y": 13.54}, "how_its_cells_were_made": "The learned potential PET-MAD-S 1.6 cooled 6 melts of about 104 atoms (starting temperature 3600 to 3700 K) at 99 to 100 K/ps, with its pressure corrected to DFT's, to 45% of their starting temperature, and then to 300 K in a few ps. VASP, in r²SCAN+rVV10 without spin, then relaxed each glass's atoms and volume at 0 K. Springs kept the hot anions from pairing. So fast a quench leaves more disorder than a real glass has, and the composition may really crystallise or unmix.", "caution": "Some of these results are doubtful; see the notes after them.", "cell": "Number 1 of 6. One cell's values scatter about the glass's.", "atoms_in_the_cell": {"Al": 8, "B": 22, "N": 12, "O": 48, "Y": 14}, "structure": {"method": "A learned potential's quench, last relaxed in r²SCAN+rVV10 by our DFT code.", "cubic_cell_side_angstrom": 10.721, "positions_angstrom": {"Al": [[10.41, 10.21, 1.65], [6.77, 5.89, 1.96], [9.46, 9.23, 5.44], [10.43, 3.23, 8.46], [2.19, 4.69, 10.06], [4.48, 1.94, 0.6], [2.18, 10.36, 10.46], [9.44, 6.68, 3.32]], "B": [[3.98, 0.25, 5.87], [6.01, 4.95, 4.64], [5.74, 10.58, 8.19], [3.47, 8.81, 1.88], [5.41, 9.08, 5.24], [0.82, 9.98, 4.06], [6.55, 1.13, 0.1], [3.15, 10.44, 7.94], [10.4, 2.45, 5.81], [1.13, 7.92, 2.47], [8.43, 4.39, 0.63], [10.35, 6.11, 7.74], [1.55, 6.8, 6.05], [7.96, 8.81, 0.61], [7.46, 7.62, 5.13], [3.28, 4.17, 1.8], [0.1, 1.57, 3.46], [1.78, 3.88, 6.31], [8.66, 0.95, 4.41], [3.34, 8.61, 6.35], [2.14, 7.43, 9.85], [6.07, 2.18, 8.55]], "N": [[3.12, 10.01, 6.58], [0.33, 6.66, 6.67], [6.62, 8.64, 4.65], [9.17, 9.48, 7.25], [4.47, 8.08, 5.76], [0.75, 9.27, 2.82], [5.1, 10.54, 5.11], [9.75, 1.9, 4.65], [0.29, 6.79, 2.36], [5.85, 2.18, 9.98], [0.8, 3.36, 5.65], [6.54, 1.02, 7.79]], "O": [[9.84, 7.08, 8.66], [1.34, 3.34, 9.24], [2.99, 1.39, 10.62], [5.93, 6.46, 8.76], [1.03, 0.62, 3.98], [5.52, 6.3, 0.84], [3.25, 4.91, 2.92], [7.84, 8.01, 10.22], [9.58, 5.05, 3.94], [2.1, 4.13, 1.02], [8.24, 5.12, 10.24], [2.43, 7.68, 6.88], [10.07, 4.82, 8.01], [3.47, 9.51, 0.69], [0.51, 9.37, 5.28], [7.41, 1.46, 4.07], [4.38, 3.47, 1.4], [2.1, 6.35, 4.91], [9.98, 2.14, 7.09], [8.85, 7.72, 4.63], [8.31, 6.64, 1.97], [3.83, 1.59, 6.26], [0.64, 0.17, 0.35], [4.93, 5.14, 5.44], [2.79, 4.31, 6.98], [2.02, 10.64, 8.65], [9.26, 9.07, 0.98], [1.41, 6.25, 10.05], [5.63, 3.27, 7.83], [6.15, 9.33, 8.44], [9.92, 1.07, 2.31], [1.37, 8.58, 9.97], [7.25, 4.18, 1.44], [3.78, 4.47, 9.4], [5.8, 0.96, 1.29], [4.35, 0.13, 8.53], [6.83, 3.87, 4.69], [9.7, 2.23, 9.66], [4.51, 8.83, 2.72], [7.62, 0.46, 10.45], [6.11, 5.83, 3.55], [6.82, 9.06, 1.29], [2.53, 7.78, 2.16], [9.61, 4.01, 1.16], [7.25, 6.77, 6.14], [3.43, 7.42, 9.44], [0.66, 2.77, 2.91], [8.77, 10.34, 4.28]], "Y": [[6.45, 10.22, 3.1], [0.51, 8.75, 7.75], [5.38, 8.11, 10.36], [8.71, 0.61, 8.54], [5.93, 2.1, 5.75], [1.04, 4.82, 3.51], [9.83, 6.81, 0.21], [5.91, 4.67, 10.07], [4.07, 6.81, 3.8], [7.77, 7.72, 8.01], [0.45, 2.35, 0.66], [4.38, 6.11, 7.32], [3.35, 2.5, 8.41], [8.57, 3.37, 3.23]]}}, "density": {"method": "The volume that VASP's r²SCAN+rVV10 gave after the learned potential's quench.", "known_error": "It was 4% from the measured density (root mean square) in 45 oxide glasses and dense films.", "g_per_cm3": 3.55}, "thermal_conductivity": {"method": "Calculated by the harmonic theory of Allen and Feldman, in r²SCAN+rVV10 without spin, by our plane-wave PAW DFT code. That relaxed the cell's atoms again at its volume, to 0.003 eV/Å, and found its force constants by perturbation theory, at 500 eV and Γ. They were interpolated to 4×4×4 wavevectors, with the long-ranged forces of the Born charges. A mode's diffusivity sums its couplings to the others by the heat flux, and we gave that sum's delta function a Gaussian's standard deviation of 1.5 meV, which is four spacings of the lower half of the modes. The modes have Bose–Einstein statistics, and the structure is frozen at every temperature. Anharmonicity, the long free paths of sound waves, any electrons' heat and a film's interfaces are left out.", "known_error": "It usually reads low, and it failed its check on films. For about 55 bulk oxide glasses at room temperature, it gave a median 0.8 of the measured value, and 0.65 to 1.1 for eight in ten. About a quarter of those were measured as diffusivities, which we multiplied by our own heat capacities. For 19 oxide and nitride films the median was 0.8 too, but that range was 0.5 to 1.6, and it predicted the changes between one laboratory's films no better than assuming none. In–Zn and In–Ga–Zn oxides read 0.45 to 0.75, and no oxide of Hf or Zr could be checked. Other temperatures are nearly unchecked, and the cold values can be much lower still, as Si₃N₄'s was at 100 K.", "at_300_k_w_per_m_k": 0.694, "along_x_y_and_z_at_300_k_w_per_m_k": [0.702, 0.735, 0.646], "by_temperature_w_per_m_k": {"100 K": 0.387, "150 K": 0.513, "200 K": 0.596, "250 K": 0.653, "300 K": 0.694, "400 K": 0.749, "500 K": 0.784, "600 K": 0.806}}, "dielectric_response": {"method": "Perturbation theory in r²SCAN+rVV10 by our DFT code, on a shifted 2×2×2 mesh, with the ions' part from the harmonic modes at Γ. One soft mode can dominate that part in a cell.", "known_error": "These weren't themselves checked against measurements. In 356 oxide cells both constants were a median 2% above those of a method in VASP, whose static constant erred by about 25% against measured oxides. That one was 1.6 to 1.8 times too high for five of nine films with much La or Zr, and only 0.4 to 0.6 of the four highest measured constants, those of Nb₂O₅, SrTa₂O₆, LaLuO₃ and a bismuth borate.", "electronic_dielectric_constant": 3.26, "static_dielectric_constant": 10.8, "mean_born_charges_e": {"Al": 2.71, "B": 2.1, "N": -2.19, "O": -1.94, "Y": 3.67}}, "notes_on_the_results": {"caution": ["In this cell, as last relaxed in r²SCAN+rVV10 by our DFT code, boron has only two neighbours within 2 Å at 1 of 22 sites. The learned potential's fast quench often leaves such atoms, which a real glass needn't have. In r²SCAN+rVV10, cells with them typically have a harmonic mode at 1,800 to 2,100 cm⁻¹, which cells without them lack."]}, "run_times": ["r²SCAN+rVV10 relaxation, perturbation theory with a field and Allen–Feldman sums in our DFT code (104 atoms): 452 s on 16 vCPUs (AMD EPYC)."]}